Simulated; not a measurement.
{"fragment": "Ir(CH2CHCH2)(CO)", "formula": "IrC4H5O", "face": "Ir(100)", "about": "Part of a network of reactions for the thermal atomic layer deposition of Ir on itself. The slab was cut from the crystal at rev-vdW-DF2's lattice (a = 3.859 Å), and is 7.7 Å thick, with its lowest 60% of atoms held. In rev-vdW-DF2 its surface energy is 22% above that of the lowest face that was tried, (111). In rev-vdW-DF2's tests of this slab with Cl, CO and an adatom, a finer k-mesh than the energies' moved an energy of adsorption by up to 0.009 eV (0.5%), a wider cell (where the site was the same) by 0.02 eV (0.9%), and more held layers by 0.06 eV (3.3%), where the percentages are of those energies' mean size. This face is as it was cut. A real clean Ir(100) takes on a denser, nearly hexagonal top layer, which many adsorbates undo, and which wasn't calculated.", "method": "Plane-wave PAW DFT. rev-vdW-DF2 made the structures and vibrations, from starts that learned potentials proposed, and r²SCAN+rVV10, optB88-vdW and RPBE are single points on those structures. optB88-vdW is close kin to rev-vdW-DF2, so their agreement shows little, and RPBE has no dispersion, so it binds large fragments too weakly. A star marks what is adsorbed. Each fragment is alone in its cell on a clean face, where a film that grows is crowded and rough. Energies are electronic, with no zero-point energy unless they say so. The slab is Ir80, with its lowest 48 atoms held, in a cell of 1.19 nm² by 25 Å, with a dipole correction. Its k-mesh is 2×2 shifted for structures and 3×3 shifted for energies, which are extrapolated from a Gaussian smearing of 0.2 eV. Each energy had a search for lower electronic states. rev-vdW-DF2's also tested for a magnet, and the other methods have spin only where it found one. Free molecules and solids were relaxed in rev-vdW-DF2 too, in cells and meshes of their own, and each method has one cutoff for them and the slab. Atoms count as bonded within 1.22 times the sum of their covalent radii plus 0.1 Å, and hollows of different stacking aren't told apart. Wavenumbers are with the slab held still, so by the reduced mass the stretch of a bond to one of its atoms is too low, by up to about half where that atom is much the lighter.", "search": "The learned potential PET-MAD relaxed 112 starts, which were made by docking it at random sites. It then tried 96 changes to the lowest. Another learned potential relaxed 144 more starts. DFT relaxed 7 of the proposed structures. Its state came from none of those searches' starts, but from a second search or a saddle's descent.", "known_errors": ["Against 9 binding energies of H, O and small molecules on Ru, Rh and Ir, derived from measurements, the mean absolute error was 0.33 eV (29% of the mean size) in rev-vdW-DF2, 0.49 (43%) in r²SCAN+rVV10, 0.33 (29%) in optB88-vdW and 0.29 (25%) in RPBE. In rev-vdW-DF2, all of them were too strong. RPBE's error is mostly that of NH₃ and two alkanes, which it binds too weakly or not at all. In rev-vdW-DF2, 7 differences between them of over 0.2 eV (0.61 on average) were 25% off, and 100% had the right sign. So rev-vdW-DF2 missed our pass mark (0.2 eV and 25%, with differences under 50% off and 85% right in sign). Trends between faces are barely tested. No measured case had a halogen, a precursor or a large ligand, or was on Mo or a compound.", "In all 26 whole reactions that were checked against tabulated enthalpies (of metal halides, carbonyls and RuO₄), all four methods put the way from the gaseous precursor to the film too far uphill, by a mean 1.6 to 1.9 eV a molecule (47% to 57% of the mean size). Their spread doesn't show this error, and how it's shared among the steps is unknown.", "A random 75 early fragments were searched again, about three times as hard and from another seed. In rev-vdW-DF2 that found a state over 0.1 eV lower (3% of a mean formation energy) in 6 of them, by at most 0.8 eV. The larger ones among them had had about 50 to 65 starts on PET-MAD, where later ones have 112."], "first_starts_that_became_something_else_on_PET-MAD": {"Ir(CH2CHCH2)* + CO*": 2, "Ir(CH2CHCH)(CO)* + H*": 2, "Ir(CH2CCH2)* + CO* + H*": 1}, "formation_energy_eV": {"reaction": "Ir(solid) + 4 CH4(g) + H2O(g) → Ir(CH2CHCH2)(CO)* + 6.5 H2(g)", "rev-vdW-DF2": 2.67, "r²SCAN+rVV10": 2.89, "optB88-vdW": 2.61, "RPBE": 4.15, "range": "1.54 eV, 50% of their mean size (0.28 eV without RPBE)", "signs": "agree"}, "in_rev-vdW-DF2": {"bonded": "Ir to 4 Ir; C to 1 Ir (×3)", "bonds_to_the_slab_Å": {"Ir1–Ir(s)": [2.62, 2.63, 2.65, 2.65], "C2–Ir(s)": [2.13], "C5–Ir(s)": [2.17], "C7–Ir(s)": [2.15]}, "own_bonds_Å": {"Ir1–C2": 2.46, "Ir1–H4": 1.92, "C2–H4": 1.18, "C2–C5": 1.5, "C5–C7": 1.49, "Ir1–C10": 1.85, "C10–O11": 1.16}, "bader_charge_e": -0.18, "bader_charges_e": {"Ir1": 0.19, "C2": -0.17, "C5": -0.08, "C7": -0.12, "C10": 0.92, "O11": -1.1}, "work_function_eV": {"clean": 5.81, "with_it": 5.31}, "d_band_centre_of_the_bonded_atoms_when_clean_eV": -2.02, "largest_move_of_a_slab_atom_Å": 0.12, "wavenumbers_cm-1": "36 65 92 106 134 152 162 214 400 425 434 456 475 511 535 652 709 820 895 990 1014 1075 1115 1179 1261 1358 1382 1973 2158 2940 2957 2994 3020", "poses_and_their_eV_above_it_on_the_structures_mesh": [["Ir to 4 Ir; C to 1 Ir (×3)", 0.0], ["Ir to 4 Ir; C to 1 Ir (×2)", 0.13], ["Ir to 4 Ir; C to 1 Ir (×2)", 0.27], ["Ir to 4 Ir; C to 2 Ir; H to 1 Ir", 0.34], ["Ir to 4 Ir", 0.41]], "structure_Å": "Ir1 0.00 0.00 1.81; C2 -2.08 1.29 2.12; H3 -1.96 2.29 2.56; H4 -1.50 0.58 2.86; C5 -3.51 0.84 2.05; H6 -4.19 1.47 2.65; C7 -3.83 -0.61 2.09; H8 -3.04 -1.25 2.52; H9 -4.80 -0.82 2.56; C10 0.98 -0.98 3.05; O11 1.61 -1.58 3.81; Ir(s) 1.37 1.42 0.05; Ir(s) 1.39 -1.34 0.04; Ir(s) -1.41 1.45 0.10; Ir(s) -1.35 -1.36 0.02; Ir(s) -4.09 1.41 0.03; Ir(s) -4.09 -1.30 0.06"}, "run_times": ["a search for a fragment's poses with the learned potential PET-MAD (91 atoms): 1,181 s on 16 vCPUs (AMD EPYC).", "relaxations with a learned potential, and not DFT (91 atoms): 20 s on one shared H100.", "rev-vdW-DF2 relaxation of a slab, 8 runs (80 to 91 atoms): 58 to 527 s each on 16 vCPUs (AMD EPYC, Intel Xeon).", "rev-vdW-DF2 single point on a slab, with a search for lower electronic states, 3 runs (80 to 91 atoms): 29 to 641 s each on 16 vCPUs (AMD EPYC).", "r²SCAN+rVV10 single point on a slab, with a search for lower electronic states, 2 runs (80 to 91 atoms): 193 to 522 s each on 16 vCPUs (AMD EPYC, Intel Xeon).", "optB88-vdW single point on a slab, with a search for lower electronic states, 2 runs (80 to 91 atoms): 49 to 63 s each on 16 vCPUs (AMD EPYC).", "RPBE single point on a slab, with a search for lower electronic states, 2 runs (80 to 91 atoms): 56 to 97 s each on 16 vCPUs (AMD EPYC, Intel Xeon).", "rev-vdW-DF2 force constants of an adsorbate by finite differences in the DFT code, 2 runs (91 atoms): 681 to 1,104 s each on 16 vCPUs (AMD EPYC)."]}